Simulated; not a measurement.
{"formula": "Hg5N4", "space_group": "C2/m", "property": "electric field gradients and quadrupole couplings", "method": {"name": "r²SCAN+rVV10", "program": "dft", "known_error": "These runs use's own PAW data, which differ from the ground state's."}, "notes": ["The gradients are for atoms at rest. Vzz is the tensor's principal value of largest size. A coupling is the size of eQVzz/h, for the isotope's tabulated quadrupole moment Q (Stone, IAEA, INDC(NDS)-0833, 2021). A site's number counts its element's sites in the structure's order.", "Spin–orbit coupling is left out, which can move the gradients at and beside Hg. In our tests it moved some heavy elements' by next to nothing, and Bi's in Bi₂Se₃ by over half.", "The remaining notes are on the crystal's structure and ground state.", "With spin–orbit coupling a gap in r²SCAN+rVV10 is usually too narrow, so it needn't be nearer the real one than the gap without."], "caution": "The crystal's structure or ground state is in some doubt; see the notes after the results.", "values": {"sites": {"Hg1": {"Vzz_1e21_V_per_m2": 17.1, "asymmetry": 0.77, "Vzz_axis": "along b", "isotope": "201Hg", "quadrupole_coupling_size_MHz": 160, "highest_NQR_line_MHz": 87.4}, "Hg2": {"Vzz_1e21_V_per_m2": 2.12, "asymmetry": 0.1, "Vzz_axis": "at 90° to its shortest bond (to Hg)", "isotope": "201Hg", "quadrupole_coupling_size_MHz": 19.8, "highest_NQR_line_MHz": 9.92}, "Hg3": {"Vzz_1e21_V_per_m2": 16.3, "asymmetry": 0.19, "Vzz_axis": "along b (towards a neighbouring N)", "isotope": "201Hg", "quadrupole_coupling_size_MHz": 152, "highest_NQR_line_MHz": 76.7}, "N": {"Vzz_1e21_V_per_m2": -11.5, "asymmetry": 0.0, "isotope": "14N", "quadrupole_coupling_size_MHz": 5.67, "highest_NQR_line_MHz": 4.26}}}, "structure": {"cell": {"a": 6.453, "b": 14.414, "c": 5.353, "beta": 87.38}, "sites": [["Hg", "2a", 0, 0, 0], ["Hg", "4g", 0, 0.3916, 0], ["Hg", "4i", 0.2579, 0, 0.4895], ["N", "8j", 0.2152, 0.2304, 0.579]], "relaxed_in": "r²SCAN+rVV10", "starting_structure": "a calculated one from the Alexandria database"}, "ground_state": {"method": "r²SCAN+rVV10", "program": "dft", "energy_above_hull_meV_per_atom": 145, "magnetic_order": "none"}, "notes_on_the_results": {"notes": ["We haven't compared a gradient at Hg1, Hg2 and Hg3 with measurement, so the known error doesn't cover it.", "The remaining notes are on the crystal's structure and ground state.", "The crystal's relaxation moved far from the starting structure.", "In r²SCAN+rVV10, a gap as narrow as this crystal's is often half the real one, or less."]}, "run_times": {"this_property": ["r²SCAN+rVV10 single point with electric field gradients (9 atoms, 160 k-points): 35 s on 4 vCPUs (Intel Xeon)."]}}